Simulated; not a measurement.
{"formula": "CaGaP", "space_group": "Pnma", "property": "Bader charges", "method": {"name": "r²SCAN, with Bader's analysis of the density", "program": "our DFT code", "known_error": "In our tests on over 100 crystals, our DFT code's and VASP's mean charges of an element differed by 0.01 e in the median, and by about 0.3 e at most, in perchlorates, where our DFT code's match a calculation with all the electrons."}, "notes": ["A Bader charge is not an oxidation state: in a salt it's usually smaller, and in an alloy it also counts how the atoms share the space.", "Our own script averages the atoms' charges, and gives any maximum of the density on a bond between two like atoms of a non-metal or metalloid to those atoms.", "Electrons between the atoms, as in an electride, count as an atom's unless the density has a maximum there."], "structure": {"cell": {"a": 7.019, "b": 4.401, "c": 8.442}, "sites": [["Ca", "4c", 0.1274, 0.25, 0.1648], ["Ga", "4c", 0.4892, 0.25, 0.9257], ["P", "4c", 0.1574, 0.25, 0.8235]], "relaxed_in": "r²SCAN", "starting_structure": "a calculated one from the Alexandria database"}, "values": {"mean_charges_e": {"Ca": 1.44, "Ga": 0.12, "P": -1.56}, "mean_basin_volumes_Å3": {"Ca": 14.0, "Ga": 19.5, "P": 31.6}}, "ground_state": {"method": "r²SCAN", "program": "our DFT code", "energy_above_hull_meV_per_atom": 12, "magnetic_order": "none"}, "run_times": {"this_property": ["Our DFT code, r²SCAN single point with Bader charges (12 atoms, 320 k-points): 40 s on 4 vCPUs (AMD EPYC)."]}}